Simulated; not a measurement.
{"formula": "C10H22N4S2", "space_group": "P2_1/c", "property": "spin–orbit splittings at the band edges", "method": {"name": "r²SCAN with spin–orbit coupling", "program": "dft", "known_error": "In our tests on 11 semiconductors with no atom heavier than tellurium, r²SCAN's split-off energies were typically 5% under the measured ones (in Carrier and Wei, arXiv:cond-mat/0403409), while its gaps are usually too narrow, and its spin splittings have had only one test against measurement (Sakano et al., arXiv:1205.3005)."}, "notes": ["The bands, and so the gap, were made self-consistent with spin–orbit coupling, with no atom moved.", "The crystal has an inversion, which with time reversal keeps every level twofold, so no band's spins are split.", "Coordinates of k are in the reciprocal axes of the conventional cell.", "The remaining notes are on the crystal's structure and ground state.", "In a crystal of molecules, the gap in r²SCAN+rVV10 was typically 35 to 45% narrower than by G₀W₀ in our tests."], "structure": {"cell": {"a": 8.872, "b": 7.723, "c": 12.696, "beta": 125.59}, "sites": [["C", "4e", 0.0398, 0.0799, 0.4902], ["C", "4e", 0.136, 0.537, 0.6997], ["C", "4e", 0.3083, 0.2473, 0.5503], ["C", "4e", 0.3228, 0.0736, 0.7168], ["C", "4e", 0.3268, 0.5671, 0.0461], ["H", "4e", -0.002, 0.198, 0.5139], ["H", "4e", 0.0011, 0.089, 0.3916], ["H", "4e", 0.2476, 0.253, 0.4471], ["H", "4e", 0.2538, 0.174, 0.7346], ["H", "4e", 0.2562, 0.1455, 0.0764], ["H", "4e", 0.2682, 0.5631, 0.9433], ["H", "4e", 0.2914, 0.6878, 0.0711], ["H", "4e", 0.2936, 0.5538, 0.2375], ["H", "4e", 0.4591, 0.2471, 0.6091], ["H", "4e", 0.4718, 0.0951, 0.7721], ["H", "4e", 0.4766, 0.5496, 0.1053], ["N", "4e", 0.2486, 0.0808, 0.5764], ["N", "4e", 0.2541, 0.6308, 0.7182], ["S", "4e", 0.0238, 0.5954, 0.3228]], "relaxed_in": "r²SCAN+rVV10", "starting_structure": "a measured one from the Crystallography Open Database"}, "values": {"r²SCAN_gap_without_the_coupling_eV": 4.57, "r²SCAN_gap_with_the_coupling_eV": 4.57, "valence_top_at": "Γ", "conduction_bottom_at": "near k = (0.29, 0, −0.08)", "valence_spin_splitting_meV": 0, "valence_spin_splitting_coefficient_α_eV_Å": 0, "conduction_spin_splitting_meV": 0, "conduction_spin_splitting_coefficient_α_eV_Å": 0}, "ground_state": {"method": "r²SCAN+rVV10", "program": "dft", "energy_above_hull_meV_per_atom": 170, "magnetic_order": "none"}, "notes_on_the_results": {"notes": ["Without the coupling, neither edge is a threefold level that lies clear of the other bands, so no split-off energy is given.", "The remaining notes are on the crystal's structure and ground state.", "Its volume ends 5% smaller than in the measured structure from which it began. The calculation leaves out thermal and zero-point expansion."]}, "run_times": {"this_property": ["r²SCAN single point, 2 runs (76 atoms): 5 s (18 k-points) and 28 s (60 k-points) on 16 vCPUs.", "r²SCAN single point with band energies, 3 runs (76 atoms, 18 k-points): from 7 s (bands at 10 k-points) to 18 s (bands at 31 k-points) on 16 vCPUs, summing to 37 s.", "r²SCAN+SOC single point with band energies (76 atoms, 18 k-points, with a search for the band edges over many further k-points): 32 s on 16 vCPUs (Intel Xeon).", "Together these used 27 vCPU-minutes."]}}